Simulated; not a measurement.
{"formula": "MgAl3", "space_group": "I4/mmm", "property": "electric field gradients and quadrupole couplings", "method": {"name": "r²SCAN", "program": "dft", "known_error": "In our tests on 74 crystals, 83 quadrupole couplings of various elements lay typically 10% from the measured ones, and within 25% four times in five, though small ones can be far off."}, "notes": ["The gradients are for atoms at rest. Vzz is the tensor's principal value of largest size. A coupling is the size of eQVzz/h, for the isotope's tabulated quadrupole moment Q (Stone, IAEA, INDC(NDS)-0833, 2021). A site's number counts its element's sites in the structure's order."], "caution": "Some of these results are doubtful; see the notes after them.", "structure": {"cell": {"a": 4.095, "c": 8.27}, "sites": [["Mg", "2a", 0, 0, 0], ["Al", "2b", 0, 0, 0.5], ["Al", "4d", 0, 0.5, 0.25]], "relaxed_in": "r²SCAN", "starting_structure": "a calculated one from the Materials Project"}, "values": {"sites": {"Mg": {"Vzz_1e21_V_per_m2": -0.22, "asymmetry": 0.0, "isotope": "25Mg", "quadrupole_coupling_size_MHz": 1.07, "highest_NQR_line_MHz": 0.32}, "Al1": {"Vzz_1e21_V_per_m2": 0.71, "asymmetry": 0.0, "Vzz_axis": "along c", "isotope": "27Al", "quadrupole_coupling_size_MHz": 2.53, "highest_NQR_line_MHz": 0.759}, "Al2": {"Vzz_1e21_V_per_m2": -0.05, "asymmetry": 0.0, "Vzz_axis": "along c", "isotope": "27Al", "quadrupole_coupling_size_MHz": 0.179, "highest_NQR_line_MHz": 0.054}}}, "ground_state": {"method": "r²SCAN", "program": "dft", "energy_above_hull_meV_per_atom": 28, "magnetic_order": "none"}, "notes_on_the_results": {"notes": ["At Al2, a coarser mesh of k-points changes the gradient by 22%.", "By Löwdin's projections, Al1's p orbital along the axis of Vzz holds 0.67 electrons, and the two across it 0.83 each on average; Al2's p orbital along the axis of Vzz holds 0.85 electrons, and the two across it 0.76 each on average. These counts move charge from anions to cations, so they compare only between sites with like neighbours, and to about 0.03 electron. In our tests an imbalance of under 0.2 electron followed the gradient poorly.", "At Mg, a coarser mesh of k-points may change the gradient by up to a quarter, or by 0.04 × 10²¹ V/m² where it is small.", "The remaining notes are on the crystal's structure and ground state.", "Another structure of this formula, one built by analogy with a form of MgGa₃, in space group Pm-3m, lies 10 meV per atom below the crystal."]}, "run_times": {"this_property": ["r²SCAN single point with electric field gradients (4 atoms, 16,000 k-points): 4 s on 16 vCPUs (AMD EPYC).", "r²SCAN single point with electric field gradients (4 atoms, 5,488 k-points): 9 s on 4 vCPUs (Intel Xeon).", "r²SCAN single point (4 atoms, 3,200 k-points): 9 s on 4 vCPUs (Intel Xeon).", "Together these used 2.3 vCPU-minutes."]}}